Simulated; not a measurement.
{"formula": "CuZr4S8", "space_group": "F-43m", "property": "Bader charges", "method": {"name": "r²SCAN, with Bader's analysis of the density", "program": "our DFT code", "known_error": "In our tests on over 100 crystals, our DFT code's and VASP's mean charges of an element differed by 0.01 e in the median, and by about 0.3 e at most, in perchlorates, where our DFT code's match a calculation with all the electrons."}, "notes": ["Sites are numbered by element in the order of the structure's list, and are given only where an element's atoms differ by 0.05 e or more.", "A Bader charge is not an oxidation state: in a salt it's usually smaller, and in an alloy it also counts how the atoms share the space.", "Our own script averages the atoms' charges, and gives any maximum of the density on a bond between two like atoms of a non-metal or metalloid to those atoms.", "Electrons between the atoms, as in an electride, count as an atom's unless the density has a maximum there."], "values": {"mean_charges_e": {"Cu": 0.63, "Zr": 2.13, "S": -1.14}, "charges_of_unlike_sites_e": {"S1": -1.17, "S2": -1.11}, "mean_basin_volumes_Å3": {"Cu": 14.3, "Zr": 12.6, "S": 27.3}}, "structure": {"cell": {"a": 10.42}, "sites": [["Cu", "4a", 0, 0, 0], ["Zr", "16e", 0.3772, 0.3772, 0.3772], ["S", "16e", 0.1273, 0.1273, 0.1273], ["S", "16e", 0.6221, 0.6221, 0.6221]], "relaxed_in": "r²SCAN", "starting_structure": "a calculated one from the Materials Project"}, "ground_state": {"method": "r²SCAN", "program": "our DFT code", "energy_above_hull_meV_per_atom": 0, "magnetic_order": "none"}, "notes_on_the_results": {"notes": ["The remaining notes are on the crystal's structure and ground state.", "The ground state's Fermi level lies about 0.6 eV above a gap of about 0.5 eV, with 1 electron between them for every 13 atoms."]}, "run_times": {"this_property": ["Our DFT code, r²SCAN single point with Bader charges (13 atoms, 7×7×7 k-mesh): 24 s on 4 vCPUs (AMD EPYC)."]}}